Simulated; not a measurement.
{"formula": "Ce2AlVO6", "space_group": "P2_1/c", "property": "refractive index and optical absorption", "method": {"name": "r²SCAN+U by independent particles, moved to HSE06's gap, without excitons, local fields, phonons or spin–orbit coupling", "program": "dft", "known_error": "We have no test on magnets, and in our tests on 54 other crystals with direct gaps over 1.2 eV, it missed the refractive index measured below the gap by 3% on average."}, "notes": ["Spin–orbit coupling, which is left out, splits a partly filled f shell, and may change the gap and this spectrum markedly.", "The onsets share the error of HSE06's gap. In our tests on 44 magnetic insulators of 3d metals, HSE06 missed the measured gap, mostly an edge of absorption, by 0.7 eV on average, and was usually too wide.", "Coordinates of k are in the reciprocal axes of the conventional cell.", "The remaining notes are on the crystal's structure and ground state.", "In our tests on oxides, the gap in r²SCAN with a U missed measured ones by 0.5 eV on average, and was about as often too wide as too narrow.", "r²SCAN+U can choose the wrong magnetic order, or give one to a crystal that really has none."], "caution": "Some of these results are doubtful; see the notes after them.", "structure": {"cell": {"a": 5.449, "b": 5.483, "c": 9.367, "beta": 125.27}, "sites": [["Ce", "4e", 0.2451, 0.0235, 0.7508], ["Al", "2a", 0, 0, 0], ["V", "2d", 0.5, 0, 0.5], ["O", "4e", 0.1835, 0.2249, 0.4663], ["O", "4e", 0.2301, 0.7111, 0.4628], ["O", "4e", 0.3106, 0.0089, 0.2448]], "relaxed_in": "r²SCAN+U (U = 1 eV on Ce and 1 eV on V)", "starting_structure": "a calculated one from the Alexandria database"}, "values": {"refractive_index_at_long_wavelengths": 2.09, "electronic_permittivity": 4.35, "refractive_index_at_589_nm": 2.15, "refractive_index_at_589_nm_by_polarisation": {"along b": 2.1, "at 60° from c": 2.16, "at 25° from a": 2.17}, "birefringence_at_long_wavelengths": 0.054, "birefringence_at_589_nm": 0.075, "abbe_number": 17, "onset_of_direct_absorption_at_1_per_μm_eV": 2.8, "onset_above_band_gap_eV": 0.13, "onset_of_direct_absorption_at_10_per_μm_eV": 2.94, "direct_absorption_at_589_nm_per_μm": 0, "efficiency_of_an_ideal_solar_cell_0.5_μm_thick_by_direct_absorption_percent": 5.3}, "ground_state": {"method": "r²SCAN+U", "program": "dft", "energy_above_hull_meV_per_atom": 11, "magnetic_order": "ferromagnetic", "kind_of_order_is_decided_in_this_method": false}, "notes_on_the_results": {"notes": ["Every transition is moved up by 1.93 eV, which makes the least direct gap 2.79 eV, as in HSE06. The band gap in HSE06 is 2.68 eV, and without phonons nothing is absorbed between the two.", "The transition across r²SCAN+U's least direct gap, at the zone-boundary point k = (0.5, 0, 0), is weak: its Kane energy 2|p|²/m is 0.02 eV, as a mean over polarisations. That is summed over the 2 transitions within about 0.03 eV of the lowest. No transition at that point up to 3.0 eV higher has a mean Kane energy of 1 eV.", "Some polarisation reaches 1 per μm at 2.79 eV, and at 2.87 eV all of them do, a spread of 0.08 eV. The first polarisation lies at 9° from a and the last along b, 90° apart.", "Up to 10 eV, the mean ε₂, smoothed by 0.1 eV, has peaks of 0.79 at 3.0 eV, 1.2 at 3.5 eV and 0.99 at 4.5 eV.", "Sunlight (AM1.5G) offers 4.2 mA/cm² above the band gap of 2.68 eV, of which a film 500 nm thick on a mirror, with no reflection at its front, absorbs 2.4 by direct transitions. With only the radiative loss of a perfect absorber with that gap, a film's efficiency would be 5.3%. That is as uncertain as the absorption near the edge.", "The shift exceeds the gap that it corrects, so the strength of the absorption near the edge is uncertain. Where that absorption is strong, the index is uncertain too, even at long wavelengths. In a magnet one shift for all transitions is crude, and those within an ion's own shell, which colour many such crystals, are missing. r²SCAN+U misplaces the f levels of Ce, so the transitions from or to them are unreliable.", "The remaining notes are on the crystal's structure and ground state.", "The magnetic order is undecided, since the lowest states are too close to rank with confidence.", "The gap depends on the order: in r²SCAN+U and on the same k-points, another state, with opposed spins and no net moment, has a gap that is 0.17 eV wider."]}, "run_times": {"this_property": ["HSE06 single point with band energies (20 atoms, 36 k-points, bands at 6 k-points, spin-polarised): 15 min on 16 vCPUs (AMD EPYC 9R45).", "r²SCAN+U single point with independent-particle optics, 2 runs (20 atoms, 192 k-points, spin-polarised): 79 s (1 k-point for the optics, 84 empty bands) and 22 min (111 empty bands, k·p interpolation between the k-points) on 16 vCPUs (AMD EPYC).", "Together these used 10 vCPU-hours."]}}